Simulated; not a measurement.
{"formula": "PuGa2", "space_group": "P6/mmm", "property": "optical response and colour of a metal", "method": {"name": "r²SCAN", "program": "dft", "known_error": "In our tests on 21 metals, its reflectance near 633 nm missed the measured one by 4 percentage points in the median, but by 19 to 28 in copper, TiN and AuAl₂, and in an earlier test by 38 in VN."}, "notes": ["The spectrum is that of independent particles, without local fields or spin–orbit coupling. The free electrons' damping isn't calculated, but taken as 0.1 eV. The transitions between bands are smeared by 0.1 eV, and their lifetimes, which would smooth peaks and dips, are left out.", "A reflectance is a flat surface's at normal incidence, and the colour is that of its mirror reflection in daylight. They and ε are means over polarisations. The film is free-standing and has that mean ε, and the sunlight is AM1.5G. The sphere is far smaller than the wavelength, and a value for a range is a mean over photon energy. The dip is the lowest clear local minimum from 390 to 750 nm, and its place is only rough.", "These are the figures of the magnetic order that is given, and can change much with that order. The plasma energy and colour can be far off if the moments are false. Correlation, which makes the electrons of a narrow f band heavier, is left out, so the real plasma energies are probably lower. r²SCAN misplaces the f levels of Pu, so the transitions from or to them are unreliable.", "The lowest plasmon is taken as the first energy at which ε₁ rises through zero with an ε₂ under 2, or under 5 if that zero is sharp. The strongest peak of energy loss can lie far higher. Over 8 eV ε₁ often grazes zero, so the plasmon can be many eV wide, and another zero could have counted. Its energy hasn't been tested against measurement.", "The remaining notes are on the crystal's structure and ground state.", "A real form can lie above another if it is made at high pressure or temperature. DFT can also misrank two forms, as r²SCAN puts rutile above anatase, and hcp Co above bcc.", "A partly filled 5f shell has several states in r²SCAN, and a calculation can end in one that is up to 0.1 eV per atom above the lowest, with another gap and another ranking of the magnetic orders. In our tests, r²SCAN's volumes for metals with moments on plutonium ran from 6% too small to 10% too large.", "The ground state's moments on plutonium are the spins alone, without the orbital moments that spin–orbit coupling brings. The real moments on plutonium, and their order, may be quite different, and in many such metals they vanish.", "DFT can miss strong correlation in the 5f bands of plutonium, so the real states at the Fermi level may be quite different.", "r²SCAN can give a metal moments that are too large, or that the real one lacks, and can choose the wrong order."], "caution": "The crystal's structure or ground state is in some doubt; see the notes after the results.", "values": {"unscreened_plasma_energy_of_free_electrons_eV": 3.36, "polarisation_of_plasmon_and_onset": "none, as they are those of the mean ε", "lowest_plasmon_eV": 13.49, "interband_onset_eV": null, "reflectance_percent": {"450 nm": 44, "550 nm": 39, "633 nm": 47, "650 nm": 48}, "permittivity_at_633_nm": {"ε1": -0.07, "ε2": 14}, "dip_in_reflectance": {"wavelength_nm": 530, "reflectance_percent": 38}, "interband_ε2": {"0.5 eV": 23, "0.75 eV": 22, "1 eV": 19, "1.25 eV": 21, "1.5 eV": 21, "2 eV": 13, "3 eV": 15, "5 eV": 11}, "plasmonic_quality_−ε1/ε2_at_633_nm": 0.0, "colour_CIELAB": {"L*": 70, "a*": 6, "b*": -3, "C*": 7}, "sunlight_absorbed_by_an_opaque_piece_percent": 52, "daylight_through_a_10_nm_film_percent": 37, "width_of_hyperbolic_range_eV": 0.0, "absorption_of_a_small_sphere_in_water_um2_per_um3": {"400 to 700 nm": 13, "700 to 1350 nm": 6.3}, "mean_interband_ε2_from_800_to_2500_nm": 21}, "structure": {"cell": {"a": 4.215, "c": 4.282}, "sites": [["Pu", "1a", 0, 0, 0], ["Ga", "2d", "1/3", "2/3", 0.5]], "relaxed_in": "r²SCAN", "starting_structure": "a measured one from the Crystallography Open Database"}, "ground_state": {"method": "r²SCAN", "program": "dft", "energy_above_hull_meV_per_atom": 6, "magnetic_order": "ferromagnetic", "kind_of_order_is_decided_in_this_method": false}, "notes_on_the_results": {"notes": ["The mean ε₁ first rises through zero at 0.79 eV, but with an ε₂ of 23 that is too damped to count as a plasmon. The lowest zero that is sharp, or has little loss, is the plasmon at 13.49 eV.", "Up to 8 eV, the mean ε₂ of the transitions between bands has a local peak of 15 at 3.1 eV. It is already over 1 at 0.3 eV, the lowest energy that is looked at, so no onset is given. A clear window, in which it stays under 1 just above the plasmon, is looked for only where the plasmon lies under 5 eV.", "At 633 nm, by axis, ε is −3.0 + 17i across c and 5.8 + 7.0i along c. Depending on the polarisation, it reflects 55% across c and 30% along c, a contrast of 25 points.", "Between 0.5 and 5 eV, a small sphere of it in water absorbs with its most prominent peak at 2.15 eV, where its cross-section for each volume is 14 μm² per μm³ and ε is 1.2 + 13i for the polarisation that absorbs most. By 5 eV that cross-section has risen further, to 47. The sphere's plasmon needs ε₁ near −3.5 and a small ε₂.", "From 4.15 eV to 5.18 eV, ε₁ is negative for one polarisation and positive for another, and that is the widest of several such stretches. But to count as hyperbolic it has to be larger in size than ε₂ in both, and no such range is 0.05 eV wide. Within that stretch it comes nearest at 4.88 eV, where ε is −1.6 + 10i across c and 2.2 + 11i along c.", "The remaining notes are on the crystal's structure and ground state.", "Started from a learned potential's guess instead, DFT relaxes the crystal into another form, with space group P6/mmm and 20.30 Å³ per atom, which is 6 meV per atom lower.", "The crystal lies 6 meV per atom above another structure of this formula, one from the Materials Project in space group P6/mmm too, with much the same sites but 8% smaller in volume.", "The magnetic order is undecided, since the states that were compared may fill their orbitals differently."]}, "run_times": {"this_property": ["r²SCAN single point with independent-particle optics (3 atoms, 16×16×16 k-mesh, 32 empty bands, k·p interpolation between the k-points, spin-polarised): 10 min on 4 vCPUs (AMD EPYC)."]}}